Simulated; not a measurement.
{"formula": "Bi4Mn6O19", "space_group": "I23", "property": "electric field gradients and quadrupole couplings", "method": {"name": "r²SCAN+U (U = 1.7 eV on Mn)", "program": "dft", "known_error": "In our tests on 74 crystals, none a known magnet or with a U, 83 quadrupole couplings lay typically 10% from the measured ones, but small ones can be far off, and in four salts with nearly degenerate d orbitals Fe's Mössbauer splittings were mostly 1.6 to 3 times too large."}, "notes": ["The gradients are for atoms at rest. Vzz is the tensor's principal value of largest size. A coupling is the size of eQVzz/h, for the isotope's tabulated quadrupole moment Q (Stone, IAEA, INDC(NDS)-0833, 2021, and for Bi arXiv:2503.19488). A site's number counts its element's sites in the structure's order. The gradients are calculated with harder PAW data than usual, which can change the gradients at elements other than Bi by about a tenth.", "Spin–orbit coupling is left out, which can move the gradients at and beside Bi. In our tests it moved some heavy elements' by next to nothing, and Bi's in Bi₂Se₃ by over half.", "The gradients are those of the magnetic state, whose order, uneven filling of the orbitals or slight distortion can give a site a gradient or an asymmetry that the structure's symmetry forbids. Where it makes a site's atoms differ, the largest is given. An NQR line leaves out the hyperfine field of that order, which would split it.", "The remaining notes are on the crystal's structure and ground state.", "r²SCAN+U can choose the wrong magnetic order, or give one to a crystal that really has none."], "caution": "Some of these results are doubtful; see the notes after them.", "values": {"sites": {"Bi": {"Vzz_1e21_V_per_m2": 5.68, "asymmetry": 0.0, "Vzz_axis": "along ⟨111⟩ (towards a neighbouring O)", "isotope": "209Bi", "quadrupole_coupling_size_MHz": 58.0, "highest_NQR_line_MHz": 9.66}, "Mn": {"Vzz_1e21_V_per_m2": 1.4, "asymmetry": 0.4, "isotope": "55Mn", "quadrupole_coupling_size_MHz": 11.2, "highest_NQR_line_MHz": 3.26}, "O1": {"Vzz_1e21_V_per_m2": 0.0}, "O2": {"Vzz_1e21_V_per_m2": -6.96, "asymmetry": 0.01, "isotope": "17O", "quadrupole_coupling_size_MHz": 4.31, "highest_NQR_line_MHz": 1.29}, "O3": {"Vzz_1e21_V_per_m2": 4.19, "asymmetry": 0.86, "isotope": "17O", "quadrupole_coupling_size_MHz": 2.59, "highest_NQR_line_MHz": 0.701}}}, "structure": {"cell": {"a": 8.655}, "sites": [["Bi", "8c", 0.1642, 0.1642, 0.1642], ["Mn", "12e", 0.1597, 0.5, 0], ["O", "2a", 0, 0, 0], ["O", "12d", 0.3513, 0, 0], ["O", "24f", 0.0317, 0.2862, 0.6732]], "relaxed_in": "r²SCAN+U (U = 1.7 eV on Mn)", "starting_structure": "a calculated one from the Alexandria database"}, "ground_state": {"method": "r²SCAN+U", "program": "dft", "energy_above_hull_meV_per_atom": 72, "magnetic_order": "ferromagnetic"}, "notes_on_the_results": {"notes": ["Among the atoms of Bi, Vzz lies along 4 different directions.", "By Löwdin's projections, Bi's p orbital along the axis of Vzz holds 0.50 electrons, and the two across it 0.50 each on average. These counts move charge from anions to cations, so they compare only between sites with like neighbours, and to about 0.03 electron. In our tests an imbalance of under 0.2 electron followed the gradient poorly.", "At Mn, O2 and O3, a coarser mesh of k-points may change the gradient by up to a quarter, or by 0.04 × 10²¹ V/m² where it is small.", "Where the asymmetry is near 1, Vzz's sign and axis say little.", "The remaining notes are on the crystal's structure and ground state.", "The electrons with a U may settle in several states, and this is the lowest that a search found in this cell.", "The ground state's Fermi level lies about 0.2 eV below a gap of about 1.9 eV, with 2 holes between them for every 29 atoms.", "The crystal comes out as a metal with its U, which suits insulators: a U favours moments, and an order of charges or orbitals that would open a gap can be missed."]}, "run_times": {"this_property": ["r²SCAN+U single point with electric field gradients, 2 runs (29 atoms, spin-polarised, 800 eV cutoff): 2.0 min (6×6×6 k-mesh) and 2.3 min (7×7×7 k-mesh) on 16 vCPUs (AMD EPYC).", "r²SCAN+U single point (29 atoms, 256 k-points, spin-polarised): 80 s on 16 vCPUs (AMD EPYC).", "Together these used 91 vCPU-minutes."]}}